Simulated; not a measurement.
{"title": "Selective deposition: the packing of a layer of SiMe₃Cl [chlorotrimethylsilane] on amorphous Si₃N₄ with 4.3 NH₂ and 4.3 NH per nm²", "series": [{"series": "Selective deposition: a layer of SiMe₃Cl [chlorotrimethylsilane] on each surface", "what_changes": "the surface"}, {"series": "Selective deposition: a layer of each inhibitor on amorphous Si₃N₄ with 4.3 NH₂ and 4.3 NH per nm²", "what_changes": "the inhibitor"}], "layer": "a layer of SiC₃H₉ from SiMe₃Cl, held by Si–N bonds, in place of some of the face's H", "equation": "SiMe₃Cl + H* → SiC₃H₉* + HCl", "notation": "A star marks what is bound to the surface.", "method": {"slab": "The slab was cut from a glass that learned NEP potentials quenched from the melt, and that r²SCAN+rVV10 relaxed to zero stress. Its lower part is held, and the cut bonds there are capped with H. The learned PET-MAD-S 1.6 annealed both the glass and the slab's top, and r²SCAN+rVV10 then chose among several forms. For this record DFT relaxed all but the 39 held atoms of the slab's 105 (Si₃₁N₄₆H₂₈), in a periodic cell of 10.73 by 10.87 Å at 87° (1.16 nm²) that is 25 Å high.", "dft": "Plane-wave PAW DFT, with a cutoff of 510 eV (around which the plane waves fade out), the Γ point alone, Gaussian smearing of 0.01 eV and a dipole correction. Each gas is one molecule in a box, at the same cutoff. Structures were converged on r²SCAN+rVV10's own forces, nearly always to 0.04 eV/Å, and to 0.1 unless a doubt says otherwise, by our optimiser, in which a learned potential only chooses the next point. Each energy is then a single point with a search for lower electronic states, magnetic ones included. The values in HSE06-D3(BJ), optB88-vdW, rev-vdW-DF2 and ωB97M-V are such single points on r²SCAN+rVV10's structures, and not those methods' own minima or saddles.", "form": "Its form is the product of a first reaction on the clean face: exchange of its Cl with the face's N–H.", "search": "Molecules were added one at a time, from 333 starts in all, which the potential PET-MAD (PET-MAD-S 1.6, learned from r²SCAN without spin), with D3(BJ) added, relaxed and ranked. In that search each took the lowest site that was left, and the earlier ones kept theirs, though DFT may have preferred other sites at each coverage. The best were also annealed from 450 K with a second learned potential. At each listed coverage DFT took a few steps from the best few of each search, and relaxed the lowest. A lower packing may exist."}, "known_errors": ["This method's transition states missed our check against measurements: r²SCAN+rVV10 put 18 of 19, mostly of small molecules on silicon and metals, lower against the gas than experiments do, and was off by 0.38 eV on average (76% of their mean size, or 3.7 decades in a rate at 250 °C), and rev-vdW-DF2 by 0.30 eV (59%). A second check judged r²SCAN+rVV10's mean errors by pass marks that we fixed beforehand. Its measurements are mostly of small molecules, and its desorptions mostly of weakly bound ones, near 200 K. The 55 free-energy barriers to desorption from metals were 22% off, mostly too high, which passes, but is no better than guessing one value for all (rev-vdW-DF2 was 30% off, mostly too low, and misses). Without Au and Ag r²SCAN+rVV10's error is 32%, which would miss. The 31 on bare oxides and graphite were 18% off, which passes (rev-vdW-DF2 was 29% off, and misses). The 20 prefactors of desorption were 1.5 decades off, mostly too high, which only just passes, but is no better than guessing one value for all. The 16 free-energy barriers to a first reaction on metals were 26% off, mostly too low, which misses (rev-vdW-DF2 was 26% off, mostly too low, and misses). The 14 free-energy barriers to a layer's decomposition on metals were 51% off, mostly too high, which misses, and is no better than guessing one value for all (rev-vdW-DF2 was 50% off, and misses). The worst was four times too high, in a perfect layer that left its fragments no free site, and 3 more layers gave no value. The 10 chances that a precursor reacts at a collision were 4.2 decades off, too high in 8, which misses, and is no better than guessing one value for all (rev-vdW-DF2 was 4.0 decades off, too high in 8, and misses). About half of those references are our estimates from the dose that saturates a face, whereas the calculation is for its best site. The 12 chances that H₂ or CH₄ reacts at a collision with a metal were 1.6 decades off, too high in 12, which passes (rev-vdW-DF2 was 1.0 decades off, too high in 10, and passes). The 43 full layers' densities were 27% off, which misses. On metals the outcome was right for 42 of 43 molecules that react on heating, and 18 of 27 that leave whole, which misses. Another 5 of its slowest cases hadn't ended. No rate was checked for a precursor of Mo, Ru or Hf, on a native oxide, or for any precursor on a layer.", "Of 30 random early layers that were searched again, twice as hard and from another seed, 28 (nine on conductors) were compared in r²SCAN+rVV10, as the other two had since been given another form. The full layer's count changed in 10 (36%), by one molecule in seven and by two in three, so its density is rough. At the same coverage the mean energy of adding moved by 0.05 eV on average (4% of its mean size), either way. The first molecule's moved by over 0.1 eV in five, and by 0.69 eV (32%) at most.", "This is one patch of 1.2 nm² of one glass, whose sites differ from each other and from other patches'. Its top has tetrahedra that share an edge, which may be unusually reactive.", "Every molecule takes one form, that of the first on the clean face, and counts only if it lies about as close to the face as that. Later reactions, such as further bonds to the face or cross-links, are left out, as are the barriers to adding each molecule. The cell holds a whole number of molecules, so the density comes in steps of 0.86 per nm². A real layer has disorder and gaps that so small a cell can't show.", "Energies are electronic ones, extrapolated to no smearing, with no zero-point, thermal or entropy terms and no spin–orbit coupling. They hold for this slab and coverage, and the slab's size wasn't varied for this case.", "These are calculated steps on ideal slabs, and no forecast of whether or where a film grows, even where the methods agree. A rule that we built on such steps called 22 of 50 published cases of selective deposition rightly (44%), where always saying “no selectivity” gets 25.", "The Si₃N₄ slab isn't in its lowest form. The values here count from the slab as it was prepared, unless they say otherwise."], "coverages": {"about": "An energy of adding is the equation's, for each molecule that was added since the row before, and is negative where that is favourable. Heights are those of each molecule's top atom above the clean face's four highest heavy atoms. The hidden share and the widest opening (a circle's diameter) are of the molecules' van der Waals spheres, seen from straight above. The spacing is the mean distance to the nearest molecule's foot. Charges are Bader's, for each molecule's largest fragment. All but the energies are r²SCAN+rVV10's.", "in_order": [{"molecules": 0, "per_nm2": 0.0, "protons_on_the_face": {"N–H": 15}, "dipole_e_Å": 0.48, "levels_from_the_vacuum_eV": {"highest_filled": -4.53, "lowest_empty": -0.76}}, {"molecules": 1, "per_nm2": 0.9, "energy_of_adding_eV": {"r²SCAN+rVV10": 0.16, "rev-vdW-DF2": 0.14, "optB88-vdW": 0.01, "HSE06-D3(BJ)": -0.01, "ωB97M-V": 0.04}, "bonds_to_the_face": {"Si–N": {"for_each_molecule": 1.0, "mean_Å": 1.72}}, "heights_Å": [3.4], "spacing_Å": 10.7, "hidden_share": 0.28, "widest_opening_Å": 8.3, "charge_e": 0.79, "protons_on_the_face": {"N–H": 14}, "dipole_e_Å": 0.34, "levels_from_the_vacuum_eV": {"highest_filled": -4.75, "lowest_empty": -0.93}}, {"molecules": 2, "per_nm2": 1.7, "bonds_to_the_face": {"Si–N": {"for_each_molecule": 1.0, "mean_Å": 1.73}}, "heights_Å": [3.4, 3.6], "spacing_Å": 6.8, "hidden_share": 0.56, "widest_opening_Å": 4.4, "charge_e": 0.8, "protons_on_the_face": {"N–H": 13}, "dipole_e_Å": 0.23, "levels_from_the_vacuum_eV": {"highest_filled": -4.91, "lowest_empty": -0.91}}, {"molecules": 3, "per_nm2": 2.6, "is": "the full layer", "bonds_to_the_face": {"Si–N": {"for_each_molecule": 1.0, "mean_Å": 1.74}}, "heights_Å": [3.3, 3.5, 3.6], "spacing_Å": 5.0, "hidden_share": 0.77, "widest_opening_Å": 3.9, "charge_e": 0.79, "protons_on_the_face": {"N–H": 12}, "dipole_e_Å": 0.23, "levels_from_the_vacuum_eV": {"highest_filled": -4.89, "lowest_empty": -0.92}}, {"molecules": 4, "per_nm2": 3.4, "is": "one more than the full layer", "bonds_to_the_face": {"Si–N": {"for_each_molecule": 1.0, "mean_Å": 1.74}}, "heights_Å": [3.3, 3.5, 3.6, 4.6], "spacing_Å": 4.9, "hidden_share": 0.98, "widest_opening_Å": 0.4, "charge_e": 0.8, "protons_on_the_face": {"N–H": 11}, "dipole_e_Å": 0.23, "levels_from_the_vacuum_eV": {"highest_filled": -4.87, "lowest_empty": -0.9}}]}, "full_layer": {"criterion": "By our own criterion the layer is full once further molecules would each gain over 0.5 eV less than the first, on average. That is the least limit that we use.", "molecules": 3, "per_nm2": 2.6, "count_by_each_method_among_the_listed_coverages": {"r²SCAN+rVV10": 3, "rev-vdW-DF2": 3, "optB88-vdW": 3, "HSE06-D3(BJ)": 3, "ωB97M-V": 3}}, "values": [{"quantity": "the energy of adding the first molecule", "eV": {"r²SCAN+rVV10": 0.16, "rev-vdW-DF2": 0.14, "optB88-vdW": 0.01, "HSE06-D3(BJ)": -0.01, "ωB97M-V": 0.04}, "agreement": "The slab's 5 methods with dispersion lie on both sides of zero, and span 0.17 eV, or 106% of r²SCAN+rVV10's value."}, {"quantity": "the mean energy of adding a molecule, up to the full layer", "eV": {"r²SCAN+rVV10": 0.31, "rev-vdW-DF2": 0.32, "optB88-vdW": 0.16, "HSE06-D3(BJ)": 0.15, "ωB97M-V": 0.17}, "agreement": "The slab's 5 methods with dispersion agree on the sign, and span 0.17 eV, or 55% of r²SCAN+rVV10's value."}], "structure": {"about": "The full layer as r²SCAN+rVV10 relaxed it, in Å, without the hydrogens on carbon. The vacuum lies along +z.", "cell_in_the_plane": [[10.73, 0.0], [0.59, 10.85]], "molecules": ["Si 0.60 8.73 15.56; C -0.72 10.00 15.97; C 2.20 9.12 16.44; C -0.02 7.07 16.16", "Si 5.71 2.17 15.53; C 5.00 0.45 15.49; C 4.32 3.23 16.21; C 7.15 2.10 16.73", "Si 6.32 6.95 15.38; C 4.67 6.33 14.76; C 6.02 8.15 16.77; C 7.32 5.55 16.11"], "atoms_of_the_face_that_they_are_bonded_to": "N 0.88 8.74 13.86; N 6.28 2.71 13.97; N 7.23 7.76 14.13"}, "notes_on_the_results": {"doubts": ["By r²SCAN+rVV10 this form wouldn't be taken up in 100 s at 100 Pa and then stay for a second, between 100 and 300 °C, so the layer may not form.", "At 200 °C, with the inhibitor at 100 Pa and what it gives off at 0.1 Pa, this layer's free energy is about 0.4 eV a cell above that of a layer of 2 molecules, by r²SCAN+rVV10 and a lone molecule's thermal terms. So it would fill only with more of the inhibitor, or less of that gas."]}, "run_times": ["search for a layer's packing with the learned potential PET-MAD and D3(BJ), 5 runs (118 to 170 atoms): 289 to 599 s each on 32 vCPUs (AMD EPYC, Intel Xeon).", "r²SCAN+rVV10 relaxation, with the learned potential PET-MAD choosing the steps, 3 runs (105 to 129 atoms): 18 to 81 s each on 16 vCPUs (AMD EPYC).", "r²SCAN+rVV10 single point, with a search for lower electronic states, 7 runs (105 to 153 atoms): 38 to 53 s each on 16 vCPUs (AMD EPYC).", "anneals by molecular dynamics, and relaxations with a learned potential, and not DFT, 4 runs (117 to 153 atoms): 145 to 201 s each on one shared H100.", "r²SCAN+rVV10 start of a relaxation, with the learned potential PET-MAD choosing the steps, 20 runs (117 to 153 atoms): 28 to 69 s each on 16 vCPUs (AMD EPYC, Intel Xeon).", "r²SCAN+rVV10 relaxation of a molecule in the DFT code, with the learned potential PET-MAD choosing the steps, 2 runs (2 to 14 atoms): 20 to 35 s each on 8 vCPUs (AMD EPYC).", "r²SCAN+rVV10 single point of a molecule in the DFT code, with a search for lower electronic states, 2 runs (2 to 14 atoms): 19 to 40 s each on 8 vCPUs (AMD EPYC).", "search for a layer's weakest molecule with the learned potential PET-MAD and D3(BJ) (144 atoms): 109 s on 16 vCPUs (AMD EPYC).", "rev-vdW-DF2 single point, with a search for lower electronic states, 5 runs (105 to 153 atoms): 21 to 45 s each on 16 vCPUs (AMD EPYC, Intel Xeon).", "optB88-vdW single point, with a search for lower electronic states, 5 runs (105 to 153 atoms): 32 to 40 s each on 16 vCPUs (AMD EPYC).", "HSE06-D3(BJ) single point, with a search for lower electronic states, 4 runs (105 to 141 atoms): 11 to 17 s each on one H200.", "ωB97M-V single point, with a search for lower electronic states, 4 runs (105 to 153 atoms): 17 to 29 s each on one H200.", "ωB97M-V single point, with a search for lower electronic states (141 atoms): 29 s on one H100.", "HSE06-D3(BJ) single point, with a search for lower electronic states (153 atoms): 15 s on one H100.", "rev-vdW-DF2 single point of a molecule in the DFT code, with a search for lower electronic states, 2 runs (2 to 14 atoms): 11 to 34 s each on 8 vCPUs (AMD EPYC).", "optB88-vdW single point of a molecule in the DFT code, with a search for lower electronic states, 2 runs (2 to 14 atoms): 10 to 22 s each on 8 vCPUs (AMD EPYC).", "HSE06-D3(BJ) single point of a molecule in the DFT code, with a search for lower electronic states, 2 runs (2 to 14 atoms): 23 to 28 s each on 8 vCPUs (AMD EPYC, Intel Xeon).", "ωB97M-V single point of a molecule in the DFT code, with a search for lower electronic states, 2 runs (2 to 14 atoms): 42 to 61 s each on 8 vCPUs (AMD EPYC)."]}